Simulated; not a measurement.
{"step": "SiH3Cl* → SiH3* + Cl*", "covered_by": "iPr-dad*, 1 in the cell, or 0.6 a nm²", "abbreviations": {"iPr-dad": "1,4-diisopropyl-1,4-diazabutadiene, C8H16N2"}, "face": "CoSi(100)", "about": "Part of a network of reactions for the thermal atomic layer deposition of CoSi on itself. The slab was cut from the crystal at rev-vdW-DF2's lattice (a = 4.419 Å), and is 7.5 Å thick, with its lowest 50% of atoms held and Co and Si outermost. In rev-vdW-DF2 it had the lowest surface energy, by only 1 to 3%, of 29 endings of 6 low-index faces that aren't polar, each in its smallest cell, at chemical potentials midway between those of the film's equilibria with its two neighbouring solids. In rev-vdW-DF2's tests of this slab with Cl, CO and an adatom, a finer k-mesh than the energies' moved an energy of adsorption by up to 0.008 eV (0.5%), a wider cell (where the site was the same) by 0.005 eV (0.3%), and more held layers by 0.01 eV (0.7%), where the percentages are of those energies' mean size. The clean slab has no moment in rev-vdW-DF2, but r²SCAN+rVV10 has a magnetic state that is 20 meV an atom lower, which isn't used.", "method": "Plane-wave PAW DFT in our DFT code. rev-vdW-DF2 made the structures and vibrations, from starts that learned potentials proposed, and r²SCAN+rVV10, optB88-vdW and RPBE are single points on those structures. optB88-vdW is close kin to rev-vdW-DF2, so their agreement shows little. RPBE has no dispersion, so it binds large fragments too weakly, to the slab and to each other. A star marks what is adsorbed. Energies are electronic, with no zero-point energy unless they say so. PET-MAD ran with D3 dispersion. The slab is Co64Si64, with its lowest 64 atoms held, in a cell of 1.56 nm² by 25 Å, with a dipole correction. Its k-mesh is 2×2 shifted for structures and 2×2 shifted for energies, which are extrapolated from a Gaussian smearing of 0.2 eV. Each energy had a search for lower electronic states. rev-vdW-DF2's also tested for a magnet, and the other methods have spin only where it found one. In a bond or a structure the slab's atoms are marked (s) and the layer's (l), and z is from the slab's highest atom under the layer alone. Atoms count as bonded within 1.22 times the sum of their covalent radii plus 0.1 Å, and hollows of different stacking aren't told apart. Wavenumbers are with the slab held still, so by the reduced mass the stretch of a bond to one of its atoms is too low, by up to about half where that atom is much the lighter. The layer is held still too, so the stretch of a heavy atom's bond to one of its light atoms can be several times too low. The layer's copies are spectators, and whatever the equation names is added to them. Every structure has that same count, which stay whole on the slab but are arranged anew, and its energy is taken against the layer alone, as its own search arranged it, which needn't be the lowest way. What is added can squeeze the spectators into the rest of a small cell, which can cost more than on a wide face at this coverage. Only a metal atom that is added, bare or in a complex, may bond to spectators, and not if one of its ligands is their like. Any other bond to one counts as another species, and so as another step. Whether such a layer would form, or last at a process's temperature, isn't tested here. Each reactant and product is at its lowest found, in a cell of its own with the whole layer. But SiH3Cl* was sought by landing the free molecule, so a lower form may lie behind a barrier. A path may pass through such a form, and the values still count from the given one.", "the_layer_alone_in_rev-vdW-DF2": {"copies_by_their_bonds": {"C to 1 Co; C to 1 Co and 1 Si; N to 1 Co and 1 Si; N to 1 Si": 1}}, "search": "The learned potential PET-MAD began 18 scans and 40 guesses with the bonds half made, tried tops in 80 further arrangements of the spectators, and refined the lowest. DFT tried 3 of its lowest paths, and a lower one may exist. Moves between sites, of the spectators too, are taken to be faster than the step.", "known_errors": ["Against 15 barriers of small molecules on Ru, Rh, Ir and NiAl, derived from measurements (three are those of functionals that match molecular beams, one of them RPBE), the mean absolute error was 0.41 eV (46% of the mean size) in rev-vdW-DF2, 0.50 (55%) in r²SCAN+rVV10, 0.35 (39%) in optB88-vdW and 0.16 (18%) in RPBE. On average rev-vdW-DF2 put the 7 from the gas 0.56 eV (77%) too low, the 5 splittings on the surface 0.29 eV (31%) too low and the 3 recombinations 0.28 eV (22%) too high. In rev-vdW-DF2, 29 differences between them of over 0.2 eV (0.87 on average) were 58% off, and 86% had the right sign. So rev-vdW-DF2 missed our pass mark (0.2 eV and 25%, with differences under 50% off and 85% right in sign). RPBE met it. Trends between faces are barely tested. No measured case had a halogen, a precursor or a large ligand, or was on Mo or a silicide.", "That check is of clean faces. Among spectators only two values were checked, water's binding among O on Ru and CO's barrier to burning among O on Rh (with 0.44 of a layer, against the measured 0.5), and the mean absolute error was 0.18 eV (20% of the mean size) in rev-vdW-DF2, 0.33 (37%) in r²SCAN+rVV10, 0.18 (21%) in optB88-vdW and 0.27 (30%) in RPBE. These are too few for a pass.", "A lower arrangement may exist. A fragment that is no step's reactant has seldom had such a start.", "Of 161 random states and tops on covered faces, a search twice as long from another seed found one lower by over 0.1 eV for 29 (18%), by 1.12 eV at most, and only a higher one for 25. It found one for 1 of the 2 that had none.", "In 14 random cases with no spin in the narrower cells, VASP's r²SCAN+rVV10 gave the saddles' heights over their two ends within 0.008 eV of this program's on average (1.0% of their mean size), and 0.04 eV at worst."], "outcome": "The top is a saddle that was converged on DFT's forces, with a negative curvature along its mode. DFT relaxations from its two sides gave the structures before and after it. Those could stop at 0.05 eV/Å, so either may be a shelf and no true minimum.", "top_above_the_reactants_eV": {"covered": {"rev-vdW-DF2": 0.38, "r²SCAN+rVV10": 0.34, "optB88-vdW": 0.44, "RPBE": 0.49, "range": "0.15 eV, 36% of their mean size (0.10 eV without RPBE)"}}, "top_above_the_free_molecule_eV": {"covered": {"rev-vdW-DF2": -1.36, "r²SCAN+rVV10": -1.62, "optB88-vdW": -1.24, "RPBE": -0.27, "range": "1.35 eV, 120% of their mean size (0.38 eV without RPBE)", "signs": "agree"}, "clean": {"rev-vdW-DF2": -1.17, "r²SCAN+rVV10": -1.34, "optB88-vdW": -1.11, "RPBE": -0.36}}, "top_above_the_products_eV": {"covered": {"rev-vdW-DF2": 0.6, "r²SCAN+rVV10": 0.64, "optB88-vdW": 0.58, "RPBE": 0.59, "range": "0.06 eV, 10% of their mean size (0.06 eV without RPBE)"}, "clean": {"rev-vdW-DF2": 0.45, "r²SCAN+rVV10": 0.59, "optB88-vdW": 0.34, "RPBE": 0.42}}, "reaction_energy_eV": {"covered": {"rev-vdW-DF2": -0.22, "r²SCAN+rVV10": -0.31, "optB88-vdW": -0.14, "RPBE": -0.1, "range": "0.21 eV, 109% of their mean size (0.17 eV without RPBE)", "signs": "agree"}}, "rise_of_the_top_from_the_clean_face_eV": {"rev-vdW-DF2": -0.19, "r²SCAN+rVV10": -0.27, "optB88-vdW": -0.14, "RPBE": 0.08, "range": "0.35 eV, 206% of their mean size (0.13 eV without RPBE)", "signs": "differ, but only by RPBE's"}, "entrance": "PET-MAD pressed the molecule through the layer onto the slab and lifted it off in several ways, and DFT relaxed only the highest point of the lowest one or two, with the height of its centre held and springs that keep its bonds from stretching far, which can raise it. A point whose layer then moved by over 0.8 Å is passed over, so the easiest way in may be lower. It lay 5.5 Å from the slab, and at -0.14 eV against the free molecule in rev-vdW-DF2. So no clear barrier over the gas was seen, but the potential may hide one further in. The layer moved by up to 0.7 Å in that relaxation, so a point further in may lie higher.", "rates": {"about": "By transition-state theory, at kT/h over the highest in free energy of the top and the two sides, with no tunnelling, diffusion or count of equivalent paths. Where two fragments meet, a constant is per site, and is to be multiplied by both coverages. The adsorbate's atoms vibrate harmonically on a rigid slab, with imaginary modes and those under 50 cm⁻¹ raised to that, which understates the entropy of what is loosely bound. They leave out the layer's own vibrations and the entropy of its arrangements.", "°C": [200, 300, 400], "forward": {"rev-vdW-DF2_zero_point_change_to_the_top_eV": -0.02, "rev-vdW-DF2_prefactor_over_the_top_at_300_°C_per_s": "4.6e+12", "log10_rate_constant_per_s": {"rev-vdW-DF2": [8.7, 9.4, 9.9], "r²SCAN+rVV10": [9.2, 9.9, 10.3], "optB88-vdW": [8.1, 8.9, 9.5], "RPBE": [7.6, 8.5, 9.2], "range": [1.6, 1.4, 1.1], "range_without_RPBE": [1.1, 1.0, 0.8]}}, "backward": {"rev-vdW-DF2_zero_point_change_to_the_top_eV": 0.0, "rev-vdW-DF2_prefactor_over_the_top_at_300_°C_per_s": "4.5e+12", "log10_rate_constant_per_s": {"rev-vdW-DF2": [6.2, 7.3, 8.1], "r²SCAN+rVV10": [5.8, 7.0, 7.8], "optB88-vdW": [6.4, 7.5, 8.3], "RPBE": [6.3, 7.4, 8.2], "range": [0.6, 0.5, 0.5], "range_without_RPBE": [0.6, 0.5, 0.5]}}, "from_the_gas": {"about": "Of an ideal gas that is trapped at every collision, and then either leaves or takes this step, on 15 sites a nm². It assumes a free way to where the path begins, which may be a ready hole in the layer, so the real chance may be orders of magnitude lower.", "collisions_per_site_and_s_at_10_Pa": [9900.0, 9000.0, 8300.0], "log10_chance_per_collision_if_the_way_in_is_free": {"rev-vdW-DF2": [0.0, 0.0, 0.0], "r²SCAN+rVV10": [0.0, 0.0, 0.0], "optB88-vdW": [0.0, 0.0, 0.0], "RPBE": [-1.5, -1.8, -2.1], "range": [1.5, 1.8, 2.1], "range_without_RPBE": [0.0, 0.0, 0.0]}}}, "in_rev-vdW-DF2": {"apart": {"SiH3Cl*": "Si to 1 Co; H to 1 Co; Cl to 1 Co", "Cl*": "Cl to 1 Co", "SiH3*": "Si to 2 Co and 2 Si; H to 1 Co"}, "along_the_path": {"before": {"eV_against_the_top_on_the_structures_mesh": -0.17, "parting_Si1–Cl5_Å": 2.33, "bonded": "Si to 1 Co and 1 Si; H to 1 Co; Cl to 1 Co"}, "top": {"eV_against_the_top_on_the_structures_mesh": 0.0, "parting_Si1–Cl5_Å": 2.63, "bonded": "Si to 2 Co and 1 Si; H to 1 Co; Cl to 1 Co"}, "after": {"eV_against_the_top_on_the_structures_mesh": -0.5, "parting_Si1–Cl5_Å": 4.45, "bonded": "Si to 2 Co and 2 Si; H to 1 Co; Cl to 1 Co and 1 Si"}}, "at_the_top": {"bonds_to_the_slab_Å": {"Si1–Co(s)": [2.29, 2.68], "Si1–Si(s)": [2.58], "H3–Co(s)": [1.55], "Cl5–Co(s)": [2.28]}, "own_bonds_Å": {"Si1–H2": 1.5, "Si1–H3": 1.8, "Si1–H4": 1.5, "Si1–Cl5": 2.63}, "bader_charge_e": -0.41, "bader_charges_e": {"Si1": 1.82, "H2": -0.63, "H3": -0.39, "H4": -0.63, "Cl5": -0.58}, "work_function_eV": {"the_layer_alone": 3.91, "with_it": 4.15}, "wavenumbers_cm-1": "77i 68 131 148 225 273 413 498 659 741 887 942 1758 2079 2090", "moment_of_the_cell_μB": {"the_layer_alone": 0.19, "with_it": 0}, "to_the_nearest_spectators_Å": ["H3–H(l) 2.12"], "structure_Å": "Si1 0.00 0.00 1.67; H2 0.76 1.10 2.36; H3 -1.59 0.82 1.50; H4 -0.59 -0.90 2.72; Cl5 1.88 -1.79 2.11; Co(s) 0.96 -0.03 -0.83; Si(s) -0.60 -1.69 -0.18; Co(s) -1.46 0.54 -0.01; Co(s) 1.56 -2.58 -0.01; H(l) -1.65 2.93 1.75"}}, "notes": ["Some of the clean face's values are from a cell of another width."], "doubts": ["Some of these results are doubtful; see the notes after them."], "notes_on_the_results": {"doubts": ["On PET-MAD 7 of 56 starts of SiH3Cl* broke up, so it may split where it reaches the slab, as most of those starts put it in a ready hole in the layer. Its state is only the lowest that stayed whole.", "Cl* has a moment, but r²SCAN+rVV10 would make the whole slab a magnet. So that method ran without spin, and its energy includes rev-vdW-DF2's change with spin, of -0.00 eV.", "SiH3* has a moment, but r²SCAN+rVV10 would make the whole slab a magnet. So that method ran without spin, and its energy includes rev-vdW-DF2's change with spin, of -0.00 eV.", "The layer alone has a moment, but r²SCAN+rVV10 would make the whole slab a magnet. So that method ran without spin, and its energy includes rev-vdW-DF2's change with spin, of -0.00 eV."]}, "run_times": ["a search for a fragment's layers with the learned potential PET-MAD (284 atoms): 8,229 s on 16 vCPUs (AMD EPYC).", "anneals by molecular dynamics, and relaxations with a learned potential, and not DFT (154 atoms): 117 s on one shared H100.", "relaxations with a learned potential, and not DFT (154 atoms): 3 s on one shared H100.", "rev-vdW-DF2 relaxation of a slab in our DFT code, 5 runs (154 atoms): 309 to 691 s each on 16 vCPUs (AMD EPYC).", "rev-vdW-DF2 single point on a slab in our DFT code, with a search for lower electronic states, 4 runs (154 to 159 atoms): 78 to 3,207 s each on 16 vCPUs (AMD EPYC, Intel Xeon).", "a search for a fragment's poses with the learned potential PET-MAD (133 atoms): 544 s on 16 vCPUs (AMD EPYC).", "a search for a step's saddles with the learned potential PET-MAD, 2 runs (133 to 159 atoms): 1,445 to 2,089 s each on 16 vCPUs (AMD EPYC, Intel Xeon).", "a search for a fragment's poses among spectators with the learned potential PET-MAD (159 atoms): 1,046 s on 16 vCPUs (AMD EPYC).", "rev-vdW-DF2 search for a saddle and its ends in our DFT code, with the learned potential PET-MAD choosing the steps (159 atoms): 2,701 s on 16 vCPUs (Intel Xeon).", "r²SCAN+rVV10 single point on a slab in our DFT code, with a search for lower electronic states, 2 runs (154 to 159 atoms): 221 to 317 s each on 16 vCPUs (AMD EPYC, Intel Xeon).", "optB88-vdW single point on a slab in our DFT code, with a search for lower electronic states, 2 runs (154 to 159 atoms): 87 to 1,054 s each on 16 vCPUs (AMD EPYC, Intel Xeon).", "RPBE single point on a slab in our DFT code, with a search for lower electronic states, 2 runs (154 to 159 atoms): 109 to 1,480 s each on 16 vCPUs (Intel Xeon).", "rev-vdW-DF2 force constants of an adsorbate by finite differences in our DFT code (159 atoms): 706 s on 16 vCPUs (AMD EPYC)."]}